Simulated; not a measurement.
{"material": "amorphous SiO₂/largely crystalline HfO₂ with an oxide layer of 75% Nd and 25% In", "family": "dipole layers between amorphous silica and largely crystalline hafnia", "design": {"dopant": "In", "codopant": "Nd", "share": 75}, "added_cations_1e14_per_cm2": {"In": 1.81, "Nd": 5.44}, "method": "Learned potentials made this structure. NEP89 quenched the two films, and PET-MAD relaxed them, and then, with every mass set to 25 u, melted the middle of the stack at 5000 K, held it at 3200 K for 4.5 ps, cooled it to 1400 K in 9 ps and then to 100 K, and relaxed it. r²SCAN in our DFT code at 500 eV (PAW, Γ point, dipole correction) then relaxed it for up to 12 steps, towards 0.12 eV/Å. Atoms tagged 0 stayed where the potentials put them, and those tagged 2 moved as one body. The undoped stacks' and crystalline oxides' values were calculated beforehand in our DFT code, with the same PAW files. A threshold shift is the vacuum step of a blank, which is the same stack with a layer of HfO₂, less this stack's. The learned potential is poor for open 4f shells, so it melted La in place of Nd, and only the DFT relaxation tells the two apart. There Nd is trivalent, with its 4f electrons held in the core, so their levels are left out of the gap.", "check_against_measurements": "This method missed its check: for six elements, differences between mean shifts were 0.32 V off, where 0.25 was allowed and predicting no change gives 0.44. That supports a large change's direction, and not its size. The other quantities are unchecked. No measured shift was compared for In. No measured shift was compared for Nd.", "limits": "There is no silicon channel, gate metal or fixed charge, and the layer was put at the interface by hand. The potentials have no explicit long-range electrostatics. PET-MAD's energies favour large dipoles more than r²SCAN's do, so it probably exaggerates differences between layers. The slab's free faces can set its gap. The melt's height is fixed by an assumed volume for each oxide, which the added thickness mostly repeats.", "note": "This is one small glass. Its step scatters from glass to glass by 0.6 to 1.2 V, depending on the layer, so only the mean of many is a prediction. A state's shares are as our DFT code divides it among the atoms, and another division would give other shares.", "caution": "Some of these results are doubtful; see the notes after them.", "zero_of_the_shifts": "The blank only adds HfO₂ to HfO₂, which should shift nothing, yet its vacuum step lies 0.26 ± 0.05 V from that of the stack with no layer, for an unknown cause. So the zero of these shifts is unsure by about that much, and those from the blank were mostly more negative than the measured ones.", "threshold_shift_of_all_cells_V": {"mean": -0.506, "standard_error": 0.07, "cells": 128, "mean_from_the_stack_with_no_layer": -0.242}, "r2SCAN": {"vacuum_step_hafnia_less_silica_eV": -1.554, "slab_gap_eV": 3.724, "highest_filled_state_shares": {"O": 0.95, "Si": 0.03, "Hf": 0.0, "Nd": 0.01, "In": 0.0}, "lowest_empty_state_shares": {"O": 0.39, "Si": 0.0, "Hf": 0.61, "Nd": 0.0, "In": 0.0}, "threshold_shift_V": -0.054, "largest_force_left_eV_per_angstrom": 0.321, "dopants": {"In": {"effective_coordination_number": 4.43, "oxygen_bond_angstrom": 2.104, "share_of_its_oxygens_on_Si": 0.78, "share_of_its_oxygens_on_Hf": 0.22}, "Nd": {"effective_coordination_number": 4.91, "oxygen_bond_angstrom": 2.374, "share_of_its_oxygens_on_Si": 0.66, "share_of_its_oxygens_on_Hf": 0.44}}, "Si_O_Si_bridges": 36, "oxygens_on_one_Si": 23, "O_O_bonds": 0}, "structure_from_the_learned_potentials": {"cell_angstrom": [10.5, 10.5, 29.0], "elements": "O O O Si O Si O Si O O O Si Si O Si O Si O O Si O O O Si Si O O O Si Si O Si O Si O Si O Si O Si O O Si O Si O O O O Si O O O O O O O O O O Si O Si O Si O O O O O Si O Hf Hf O Hf O O O O O O Hf O Hf Hf O Hf O Hf O O O O O Hf Hf Hf O O Hf O Hf O O O O Hf Hf O O O Hf O O O Hf O O Hf O O O Hf O O O O O O Hf O Hf O O O Hf O O Hf O O Hf O Nd In O Nd O O O O O Nd Nd O In O O O O Nd Nd O", "tags": "11101001101000111110100100000011100101010110010010110101001111001000111022211212212212111122111211121212112121212212112221222121211121221212122111111111111111111111", "positions_angstrom": [[2.574, 5.608, 9.712], [5.312, 5.517, 14.084], [4.493, 0.342, 9.68], [3.048, 6.274, 8.338], [5.522, 5.517, 9.505], [3.704, 4.766, 5.872], [3.866, 1.414, 7.383], [4.864, 4.547, 15.317], [3.325, 5.215, 15.788], [5.513, 8.206, 5.258], [8.763, 4.159, 12.425], [8.765, 9.824, 6.19], [5.03, 0.634, 8.2], [2.208, 0.648, 5.434], [3.116, 6.838, 15.526], [0.641, 1.539, 8.65], [5.615, 6.985, 8.9], [7.17, 8.995, 12.341], [8.446, 1.501, 9.721], [8.962, 6.721, 6.382], [5.132, 7.555, 12.317], [8.94, 5.704, 7.661], [10.147, 10.12, 5.346], [4.374, 6.324, 13.047], [7.987, 1.631, 8.177], [7.657, 6.452, 5.411], [0.04, 3.918, 8.818], [5.44, 9.821, 7.308], [5.764, 9.775, 5.701], [8.961, 4.293, 8.458], [4.353, 7.789, 16.061], [6.587, 7.678, 11.565], [1.531, 9.934, 10.165], [3.611, 1.467, 5.782], [2.461, 5.691, 5.269], [7.605, 4.682, 11.347], [8.666, 0.412, 7.38], [0.524, 0.2, 14.747], [1.766, 6.825, 7.516], [1.137, 0.076, 8.83], [6.324, 6.992, 7.455], [8.21, 4.549, 9.85], [2.337, 5.955, 11.303], [6.371, 1.542, 8.25], [6.106, 6.777, 5.85], [10.392, 9.267, 14.417], [8.414, 3.063, 7.528], [5.112, 5.533, 5.446], [1.298, 4.954, 11.969], [1.471, 6.856, 5.907], [6.297, 8.014, 9.994], [7.533, 0.634, 13.841], [4.819, 0.511, 5.106], [0.243, 2.47, 11.149], [8.879, 8.308, 6.786], [8.243, 3.571, 14.932], [3.632, 4.993, 7.493], [3.628, 3.132, 5.46], [3.158, 6.974, 13.917], [2.433, 7.546, 11.454], [6.64, 9.769, 13.778], [7.337, 6.263, 11.68], [1.202, 9.896, 5.852], [1.726, 8.403, 5.373], [9.094, 4.617, 14.009], [1.096, 9.805, 7.457], [4.09, 7.516, 8.536], [7.354, 10.024, 5.374], [0.139, 4.23, 14.367], [2.445, 2.95, 9.84], [0.868, 2.835, 9.694], [10.402, 6.494, 5.64], [4.108, 9.392, 23.46], [9.365, 9.387, 23.472], [5.255, 0.639, 23.894], [2.904, 9.563, 19.785], [1.745, 4.132, 20.309], [0.329, 2.387, 22.076], [1.627, 2.177, 18.045], [5.581, 5.891, 22.075], [5.251, 4.142, 23.89], [1.914, 7.671, 16.202], [4.104, 5.889, 23.46], [8.111, 2.387, 21.889], [5.616, 0.544, 18.478], [1.446, 0.639, 22.358], [6.804, 4.059, 20.269], [0.442, 7.669, 17.975], [10.397, 0.82, 16.138], [8.522, 5.872, 19.88], [0.332, 9.389, 22.077], [8.106, 5.891, 21.889], [1.549, 0.58, 20.176], [9.387, 4.102, 19.836], [4.668, 6.173, 18.932], [1.441, 7.638, 22.354], [5.755, 4.414, 18.558], [2.664, 2.413, 19.736], [7.149, 7.737, 20.16], [2.815, 0.644, 23.833], [0.131, 0.754, 18.283], [0.008, 7.634, 23.888], [2.821, 5.748, 19.623], [5.251, 7.64, 23.891], [2.289, 2.724, 14.93], [6.849, 0.565, 20.198], [8.069, 0.64, 23.851], [3.251, 9.465, 16.578], [4.106, 2.389, 23.462], [4.069, 0.869, 19.716], [2.854, 5.886, 21.871], [9.79, 7.362, 19.643], [1.442, 4.137, 22.355], [2.86, 9.4, 21.872], [9.602, 7.068, 16.766], [5.586, 9.392, 22.081], [8.256, 2.481, 19.696], [7.375, 5.71, 18.293], [2.812, 4.14, 23.828], [9.363, 2.385, 23.472], [0.326, 5.886, 22.072], [9.758, 9.426, 18.229], [8.066, 7.64, 23.846], [6.696, 4.14, 22.371], [0.008, 4.136, 23.89], [6.546, 2.373, 18.16], [2.859, 2.387, 21.872], [9.255, 2.23, 17.884], [2.812, 7.641, 23.823], [9.39, 0.763, 19.942], [8.309, 9.429, 19.724], [1.515, 5.845, 18.131], [9.36, 5.885, 23.471], [4.376, 9.17, 18.415], [8.065, 4.138, 23.845], [8.115, 9.397, 21.89], [3.769, 1.438, 14.475], [0.012, 0.636, 23.892], [2.1, 7.688, 20.06], [6.701, 0.64, 22.375], [1.801, 9.612, 17.997], [5.585, 2.389, 22.082], [6.696, 7.64, 22.372], [3.151, 1.554, 12.607], [4.549, 3.571, 10.126], [1.371, 3.03, 12.915], [5.054, 10.214, 13.703], [3.446, 9.678, 11.464], [7.099, 8.795, 15.026], [6.465, 3.563, 11.507], [3.879, 3.758, 18.919], [5.75, 4.88, 16.591], [8.69, 6.14, 14.116], [7.936, 1.732, 15.971], [8.698, 1.653, 11.923], [3.812, 5.3, 11.93], [9.034, 7.903, 14.977], [4.544, 0.533, 16.535], [7.084, 9.724, 18.043], [0.202, 1.232, 13.528], [4.974, 3.001, 14.918], [6.22, 7.547, 17.547], [1.096, 3.891, 16.49], [2.218, 10.459, 15.045]]}, "structure_after_r2SCAN": {"cell_angstrom": [10.5, 10.5, 29.0], "elements": "O O O Si O Si O Si O O O Si Si O Si O Si O O Si O O O Si Si O O O Si Si O Si O Si O Si O Si O Si O O Si O Si O O O O Si O O O O O O O O O O Si O Si O Si O O O O O Si O Hf Hf O Hf O O O O O O Hf O Hf Hf O Hf O Hf O O O O O Hf Hf Hf O O Hf O Hf O O O O Hf Hf O O O Hf O O O Hf O O Hf O O O Hf O O O O O O Hf O Hf O O O Hf O O Hf O O Hf O Nd In O Nd O O O O O Nd Nd O In O O O O Nd Nd O", "tags": "11101001101000111110100100000011100101010110010010110101001111001000111022211212212212111122111211121212112121212212112221222121211121221212122111111111111111111111", "positions_angstrom": [[2.544, 5.583, 9.685], [5.324, 5.738, 13.824], [4.504, 0.305, 9.673], [3.048, 6.274, 8.338], [5.509, 5.576, 9.563], [3.704, 4.766, 5.872], [3.866, 1.414, 7.383], [4.908, 4.706, 15.009], [3.37, 5.358, 15.542], [5.513, 8.206, 5.258], [8.792, 4.317, 12.364], [8.765, 9.824, 6.19], [5.03, 0.634, 8.2], [2.208, 0.648, 5.434], [3.183, 6.994, 15.356], [0.641, 1.548, 8.64], [5.62, 7.014, 8.887], [7.161, 9.004, 12.307], [8.428, 1.511, 9.721], [8.962, 6.721, 6.382], [5.046, 7.678, 12.019], [8.94, 5.704, 7.661], [10.147, 10.12, 5.346], [4.299, 6.504, 12.84], [7.987, 1.631, 8.177], [7.657, 6.452, 5.411], [0.04, 3.918, 8.818], [5.44, 9.821, 7.308], [5.764, 9.775, 5.701], [8.961, 4.293, 8.458], [4.43, 7.915, 15.891], [6.583, 7.757, 11.444], [1.506, 9.96, 10.167], [3.611, 1.467, 5.782], [2.461, 5.691, 5.269], [7.591, 4.772, 11.306], [8.666, 0.412, 7.38], [0.48, 0.245, 14.565], [1.766, 6.825, 7.516], [1.12, 0.082, 8.825], [6.324, 6.992, 7.455], [8.2, 4.578, 9.831], [2.216, 6.025, 11.231], [6.371, 1.542, 8.25], [6.106, 6.777, 5.85], [10.455, 9.335, 13.973], [8.414, 3.063, 7.528], [5.112, 5.533, 5.446], [1.147, 5.084, 11.927], [1.471, 6.856, 5.907], [6.402, 8.078, 9.866], [7.481, 0.689, 13.698], [4.819, 0.511, 5.106], [0.176, 2.51, 11.132], [8.879, 8.308, 6.786], [8.06, 3.555, 14.7], [3.632, 4.993, 7.493], [3.628, 3.132, 5.46], [3.163, 7.204, 13.76], [2.382, 7.592, 11.354], [6.607, 9.814, 13.692], [7.306, 6.339, 11.631], [1.202, 9.896, 5.852], [1.726, 8.403, 5.373], [8.95, 4.702, 13.997], [1.096, 9.805, 7.457], [4.09, 7.516, 8.536], [7.354, 10.024, 5.374], [-0.006, 4.4, 14.433], [2.425, 2.959, 9.886], [0.858, 2.833, 9.692], [10.402, 6.494, 5.64], [4.128, 9.593, 23.18], [9.384, 9.588, 23.192], [5.274, 0.84, 23.614], [2.972, 9.769, 19.504], [1.794, 4.333, 20.027], [0.348, 2.588, 21.796], [1.662, 2.342, 17.772], [5.6, 6.092, 21.795], [5.27, 4.342, 23.61], [1.984, 7.85, 16.013], [4.124, 6.089, 23.18], [8.13, 2.588, 21.61], [5.621, 0.778, 18.173], [1.465, 0.84, 22.078], [6.823, 4.255, 19.969], [0.539, 7.844, 17.755], [10.289, 0.585, 16.029], [8.559, 6.017, 19.59], [0.351, 9.589, 21.797], [8.126, 6.091, 21.609], [1.587, 0.78, 19.909], [9.425, 4.251, 19.587], [4.754, 6.368, 18.629], [1.46, 7.838, 22.074], [5.811, 4.633, 18.224], [2.706, 2.622, 19.456], [7.261, 7.954, 19.829], [2.834, 0.844, 23.553], [0.187, 0.904, 18.094], [0.027, 7.834, 23.608], [2.904, 5.932, 19.332], [5.27, 7.84, 23.611], [2.27, 2.891, 14.673], [6.837, 0.794, 19.933], [8.088, 0.84, 23.571], [3.312, 9.625, 16.325], [4.125, 2.589, 23.182], [4.105, 1.079, 19.448], [2.873, 6.086, 21.591], [10.066, 7.169, 19.35], [1.462, 4.338, 22.075], [2.879, 9.6, 21.593], [9.636, 7.433, 16.547], [5.605, 9.593, 21.801], [8.281, 2.687, 19.39], [7.434, 5.912, 17.972], [2.831, 4.341, 23.549], [9.382, 2.585, 23.192], [0.345, 6.087, 21.792], [9.896, 9.522, 18.326], [8.085, 7.84, 23.566], [6.716, 4.34, 22.092], [0.027, 4.337, 23.61], [6.617, 2.544, 17.824], [2.878, 2.587, 21.592], [9.352, 2.395, 17.611], [2.831, 7.842, 23.543], [9.402, 1.016, 19.723], [8.258, 9.732, 19.488], [1.67, 5.985, 17.8], [9.38, 6.086, 23.191], [4.465, 9.371, 18.155], [8.084, 4.339, 23.566], [8.134, 9.597, 21.61], [3.752, 1.584, 14.261], [0.032, 0.837, 23.613], [2.204, 7.878, 19.746], [6.72, 0.841, 22.095], [1.879, 9.824, 17.741], [5.604, 2.59, 21.802], [6.715, 7.841, 22.092], [3.197, 1.475, 12.422], [4.486, 3.694, 10.226], [1.167, 3.202, 12.874], [5.014, 10.195, 13.633], [3.417, 9.772, 11.42], [7.122, 8.891, 14.961], [6.508, 3.588, 11.493], [3.934, 3.944, 18.632], [5.806, 5.009, 16.274], [8.454, 6.194, 14.178], [8.066, 1.711, 15.79], [8.547, 1.882, 11.888], [3.682, 5.348, 11.892], [9.092, 8.029, 14.67], [4.529, 0.757, 16.297], [7.154, 10.011, 17.733], [0.014, 1.458, 13.572], [4.928, 3.184, 14.551], [6.327, 7.787, 17.28], [1.268, 4.126, 16.33], [2.167, 10.611, 14.866]]}, "notes_on_the_results": {"known_limit": "Where our DFT code holds a lanthanide's 4f shell in the core, it uses pslibrary's PAW files with an added f projector. That projector was set by agreement with VASP, so a repeat in VASP isn't wholly independent. "}, "run_times": ["melt and quench of 2 cells with the learned potential PET-MAD, 64 runs (164 atoms): 2,383 to 6,488 s each on 4 vCPUs (AMD EPYC, Intel Xeon).", "r²SCAN relaxation in our DFT code, 128 runs (164 atoms): 178 to 1,226 s each on 16 vCPUs (AMD EPYC, Intel Xeon).", "HSE06 single point in our DFT code, 4 runs (164 atoms): 500 to 1,017 s each on 16 vCPUs (AMD EPYC, Intel Xeon)."]}